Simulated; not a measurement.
{"formula": "CsNd2CuS4", "space_group": "Cmcm", "property": "refractive index and optical absorption", "method": {"name": "r²SCAN+rVV10 by independent particles, moved to HSE06's gap, without excitons, local fields, phonons or spin–orbit coupling", "program": "our DFT code", "known_error": "We have no test with 4f electrons held in the core, and in our tests on 54 other crystals with direct gaps over 1.2 eV, it missed the refractive index measured below the gap by 3% on average."}, "notes": ["The 4f electrons of Nd are held in the core, so every transition from or to them is missing, and the real crystal can absorb light below these onsets.", "The onsets share the error of HSE06's gap. In our tests on 80 compounds of Cu or Ag, HSE06 missed the measured gap by 0.35 eV on average, and was usually too narrow.", "Coordinates of k are in the reciprocal axes of the conventional cell.", "The remaining notes are on the crystal's structure and ground state.", "Nd is calculated as trivalent, with its 4f electrons held in the core, so their moment and levels are left out. Its PAW file is pslibrary's, regenerated with an added f projector that was set by agreement with VASP.", "r²SCAN+rVV10 puts Cu's and Ag's filled d levels too high, so such a compound's gap is typically 0.6 to 1.1 eV too narrow, and can close."], "caution": "Some of these results are doubtful; see the notes after them.", "values": {"refractive_index_at_long_wavelengths": 2.4, "electronic_permittivity": 5.75, "refractive_index_at_589_nm": 2.56, "refractive_index_at_589_nm_by_polarisation": {"along a": 2.58, "along b": 2.45, "along c": 2.66}, "birefringence_at_long_wavelengths": 0.136, "birefringence_at_589_nm": 0.215, "abbe_number": null, "onset_of_direct_absorption_at_1_per_μm_eV": 3.08, "onset_above_band_gap_eV": 1.29, "onset_of_direct_absorption_at_10_per_μm_eV": 3.37, "direct_absorption_at_589_nm_per_μm": 0.59, "efficiency_of_an_ideal_solar_cell_0.5_μm_thick_by_direct_absorption_percent": 11.0}, "structure": {"cell": {"a": 4.088, "b": 14.335, "c": 14.051}, "sites": [["Cs", "4c", 0, 0.1033, 0.25], ["Nd", "8f", 0, 0.3654, 0.0599], ["Cu", "4c", 0, 0.8318, 0.25], ["S", "4a", 0, 0, 0], ["S", "4c", 0, 0.4169, 0.25], ["S", "8f", 0, 0.2581, 0.6111]], "relaxed_in": "r²SCAN+rVV10", "starting_structure": "a calculated one from the Alexandria database"}, "ground_state": {"method": "r²SCAN+rVV10", "program": "our DFT code", "energy_above_hull_meV_per_atom": 0, "magnetic_order_without_4f_moments": "none"}, "notes_on_the_results": {"notes": ["Every transition is moved up by 0.78 eV, which makes the least direct gap 1.85 eV, as in HSE06. The band gap in HSE06 is 1.79 eV, and without phonons nothing is absorbed between the two.", "The transition across r²SCAN+rVV10's least direct gap, at the zone-boundary point k = (0, 1, 0), is forbidden or nearly so: its Kane energy 2|p|²/m is under 0.01 eV. The first transition at that point whose mean Kane energy is 1 eV or more lies 1.56 eV higher.", "Direct absorption that is under 1 per μm, but can still matter in a thick piece, begins at the least direct gap of 1.85 eV.", "Some polarisation reaches 1 per μm at 1.94 eV, but from 2.30 to 3.02 eV none does, and only at 3.19 eV do they all. By axis, it is first reached at 3.15 eV along a, 1.94 eV along b and 3.19 eV along c. In between, the strongest absorption falls back to 0.46 per μm, at 2.94 eV.", "Up to 9 eV, the mean ε₂, smoothed by 0.1 eV, has peaks of 7.2 at 3.9 eV and 7.0 at 8.1 eV.", "Light of 589 nm lies above the direct gap, so the index there is the real part of a complex one, which we haven't tested and which can change fast with the wavelength. The mean index rises by 0.0992 from 656 to 486 nm, for an Abbe number of 15.8, which doesn't count, since the crystal absorbs at or near those wavelengths.", "Sunlight (AM1.5G) offers 19.9 mA/cm² above the band gap of 1.79 eV, of which a film 500 nm thick on a mirror, with no reflection at its front, absorbs 8.1 by direct transitions. With only the radiative loss of a perfect absorber with that gap, a film's efficiency would be 11.0%.", "A weaker band lies below the main absorption, and the onset at 1 per μm may be either's."]}, "run_times": {"this_property": ["Our DFT code, HSE06 single point with band energies (16 atoms, 40 k-points, bands at 2 k-points): 3.2 min on 32 vCPUs (Intel Xeon).", "Our DFT code, r²SCAN+rVV10 single point with independent-particle optics (16 atoms, 48 k-points, 24-point k-mesh for the optics, 169 bands, k·p interpolation between the k-points): 3.4 min on 4 vCPUs (Intel Xeon).", "Our DFT code, r²SCAN+rVV10 single point with independent-particle optics (16 atoms, 48 k-points, 1 k-point for the optics, 45 empty bands): 1.7 min on 4 vCPUs (Intel Xeon).", "Together these used 2.1 vCPU-hours."]}}